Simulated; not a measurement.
{"step": "CoI2* → CoI* + I*", "face": "Co(0001)", "about": "Part of a network of reactions for the thermal atomic layer deposition of Co on itself. The slab was cut from the crystal at rev-vdW-DF2's lattice (a = 2.478, c = 4.003 Å), and is 6.0 Å thick, with its lowest 50% of atoms held. It's a magnet in rev-vdW-DF2, with up to 1.7 μB on an atom, and the learned potentials that proposed its structures take no spin. In rev-vdW-DF2's tests of this slab with Cl, CO and an adatom, a finer k-mesh than the energies' moved an energy of adsorption by up to 0.02 eV (1.2%), a wider cell (where the site was the same) by 0.01 eV (0.7%), and more held layers by 0.02 eV (0.9%), where the percentages are of those energies' mean size. r²SCAN+rVV10 makes the clean slab a stronger magnet than rev-vdW-DF2 does (1.80 μB an atom against 1.67), and can stand apart on it: counted from CH₄ and H₂, it puts a C atom 0.67 eV higher, against at most 0.13 on the pure metals without spin.", "method": "Plane-wave PAW DFT in our DFT code. rev-vdW-DF2 made the structures and vibrations, from starts that learned potentials proposed, and r²SCAN+rVV10, optB88-vdW and RPBE are single points on those structures. optB88-vdW is close kin to rev-vdW-DF2, so their agreement shows little, and RPBE has no dispersion, so it binds large fragments too weakly. A star marks what is adsorbed. Each fragment is alone in its cell on a clean face, where a film that grows is crowded and rough. Energies are electronic, with no zero-point energy unless they say so. The slab is Co64, with its lowest 32 atoms held, in a cell of 0.85 nm² by 22.5 Å, with a dipole correction. Its k-mesh is 2×2 shifted for structures and 3×3 shifted for energies, which are extrapolated from a Gaussian smearing of 0.2 eV. Each energy had a search for lower electronic states. rev-vdW-DF2's also tested for a magnet, and the other methods have spin only where it found one. Wavenumbers are with the slab held still, so by the reduced mass the stretch of a bond to one of its atoms is too low, by up to about half where that atom is much the lighter. Reactants and products are each at their lowest found, and apart, from runs that aren't among those timed here. Atoms count as bonded within 1.22 times the sum of their covalent radii plus 0.1 Å, and hollows of different stacking aren't told apart.", "search": "The learned potential PET-MAD began 18 scans and 40 guesses with the bonds half made, and refined the lowest, which it also tried at 24 other places. Another learned potential climbed from 32 copies of the lowest tops. DFT tried 2 of the lowest paths, and a lower one may exist. Moves between sites and conformers are taken to be faster than the step. One calculator jumped between all these structures, which is the likely cause of any warning on its trajectory's energy.", "known_errors": ["Against 15 barriers of small molecules on Ru, Rh, Ir and NiAl, derived from measurements (three are those of functionals that match molecular beams, one of them RPBE), the mean absolute error was 0.41 eV (46% of the mean size) in rev-vdW-DF2, 0.50 (55%) in r²SCAN+rVV10, 0.35 (39%) in optB88-vdW and 0.16 (18%) in RPBE. On average rev-vdW-DF2 put the 7 from the gas 0.56 eV (77%) too low, the 5 splittings on the surface 0.29 eV (31%) too low and the 3 recombinations 0.28 eV (22%) too high. In rev-vdW-DF2, 29 differences between them of over 0.2 eV (0.87 on average) were 58% off, and 86% had the right sign. So rev-vdW-DF2 missed our pass mark (0.2 eV and 25%, with differences under 50% off and 85% right in sign). RPBE met it. Trends between faces are barely tested. No measured case had a halogen, a precursor or a large ligand, or was on Mo or a silicide.", "In all 26 whole reactions that were checked against tabulated enthalpies (of metal halides, carbonyls and RuO₄), all four methods put the way from the gaseous precursor to the film too far uphill, by a mean 1.6 to 1.9 eV a molecule (47% to 57% of the mean size). Their spread doesn't show this error, and how it's shared among the steps is unknown.", "A random 162 steps were searched again on PET-MAD alone, about three times as hard and from another seed. In rev-vdW-DF2 its top was over 0.1 eV lower (about 14% of a typical barrier) in 24, and that much higher in 11. Only 10 of the lower ones were converged saddles that lead to the products, and those were at most 0.5 eV lower.", "As a test of the program alone, VASP made r²SCAN+rVV10 single points on the same structures for 1099 steps of smaller fragments without spin. Its barriers differed from our DFT code's by a mean 0.004 eV (0.6% of their mean size), and by at most 0.03."], "outcome": "In DFT a rough band between a minimum of the reactants and one of the products showed no saddle above both, so the top is the highest minimum on it.", "top_above_the_reactants_eV": {"rev-vdW-DF2": 0.17, "r²SCAN+rVV10": 0.3, "optB88-vdW": 0.17, "RPBE": 0.18, "range": "0.13 eV, 63% of their mean size (0.13 eV without RPBE)"}, "reaction_energy_eV": {"rev-vdW-DF2": 0.04, "r²SCAN+rVV10": 0.02, "optB88-vdW": 0.05, "RPBE": 0.02, "range": "0.03 eV, of values near zero (0.03 eV without RPBE)", "signs": "too near zero to tell"}, "rates": {"about": "By transition-state theory, at kT/h over the highest in free energy of the top and the two sides, with no tunnelling, diffusion or count of equivalent paths. Where two fragments meet, a constant is per site, and is to be multiplied by both coverages. The adsorbate's atoms vibrate harmonically on a rigid slab, with imaginary modes and those under 50 cm⁻¹ raised to that, which understates the entropy of what is loosely bound.", "°C": [200, 300, 400], "forward": {"rev-vdW-DF2_zero_point_change_to_the_top_eV": 0.0, "rev-vdW-DF2_prefactor_over_the_top_at_300_°C_per_s": "1.7e+13", "log10_rate_constant_per_s": {"rev-vdW-DF2": [11.3, 11.7, 12.0], "r²SCAN+rVV10": [9.9, 10.6, 11.1], "optB88-vdW": [11.4, 11.8, 12.1], "RPBE": [11.2, 11.6, 11.9], "range": [1.5, 1.2, 1.0], "range_without_RPBE": [1.5, 1.2, 1.0]}}, "backward": {"rev-vdW-DF2_zero_point_change_to_the_top_eV": 0.0, "rev-vdW-DF2_prefactor_over_the_top_at_300_°C_per_s": "1.5e+13", "log10_rate_constant_per_s": {"rev-vdW-DF2": [11.7, 12.1, 12.3], "r²SCAN+rVV10": [10.1, 10.7, 11.2], "optB88-vdW": [11.8, 12.1, 12.4], "RPBE": [11.4, 11.8, 12.1], "range": [1.7, 1.4, 1.2], "range_without_RPBE": [1.7, 1.4, 1.2]}}}, "in_rev-vdW-DF2": {"apart": {"CoI2*": "Co to 3 Co; I to 3 Co (×2)", "CoI*": "Co to 3 Co; I to 3 Co", "I*": "I to 3 Co"}, "along_the_path": {"before": {"eV_against_the_top_on_the_structures_mesh": -0.06, "parting_Co1–I3_Å": 2.73, "bonded": "Co to 3 Co; I to 3 Co (×2)"}, "top": {"eV_against_the_top_on_the_structures_mesh": 0.0, "parting_Co1–I3_Å": 3.49, "bonded": "Co to 4 Co; I to 2 Co; I to 3 Co"}, "after": {"eV_against_the_top_on_the_structures_mesh": 0.0, "parting_Co1–I3_Å": 3.49, "bonded": "Co to 4 Co; I to 2 Co; I to 3 Co"}}, "at_the_top": {"bonds_to_the_slab_Å": {"Co1–Co(s)": [2.19, 2.23, 2.49, 2.78], "I2–Co(s)": [2.66, 2.73], "I3–Co(s)": [2.62, 2.64, 2.65]}, "own_bonds_Å": {"Co1–I2": 2.64}, "bader_charge_e": -0.35, "bader_charges_e": {"Co1": 0.19, "I2": -0.28, "I3": -0.26}, "work_function_eV": {"clean": 5.21, "with_it": 4.55}, "d_band_centre_of_the_bonded_atoms_when_clean_eV": -1.39, "moment_of_the_cell_μB": {"clean": 106.89, "with_it": 108.25}, "largest_move_of_a_slab_atom_Å": 0.14, "wavenumbers_cm-1": "21 43 48 51 80 112 120 150 223", "structure_Å": "Co1 0.00 0.00 1.69; I2 -1.37 2.12 2.46; I3 2.95 -1.77 2.26; Co(s) -0.86 -1.12 -0.03; Co(s) -2.02 1.05 0.11; Co(s) 1.63 -1.03 0.11; Co(s) 0.49 1.18 -0.09; Co(s) -0.79 3.25 0.04; Co(s) 4.17 -1.04 0.03; Co(s) 2.90 -3.20 0.02"}}, "notes": ["Another path has a saddle in rev-vdW-DF2, at +0.04 eV from this top."], "run_times": ["a search for a fragment's poses with the learned potential PET-MAD (67 atoms): 298 s on 16 vCPUs (AMD EPYC).", "a search for a step's saddles with the learned potential PET-MAD (67 atoms): 473 s on 16 vCPUs (AMD EPYC).", "rev-vdW-DF2 search for a saddle and its ends in our DFT code, with the learned potential PET-MAD choosing the steps (67 atoms): 1,993 s on 16 vCPUs (AMD EPYC).", "rev-vdW-DF2 relaxation of a slab in our DFT code (64 atoms): 82 s on 16 vCPUs (Intel Xeon).", "rev-vdW-DF2 single point on a slab in our DFT code, with a search for lower electronic states, 3 runs (64 to 67 atoms): 138 to 649 s each on 16 vCPUs (Intel Xeon).", "r²SCAN+rVV10 single point on a slab in our DFT code, with a search for lower electronic states, 2 runs (64 to 67 atoms): 241 to 997 s each on 16 vCPUs (AMD EPYC, Intel Xeon).", "optB88-vdW single point on a slab in our DFT code, with a search for lower electronic states, 2 runs (64 to 67 atoms): 257 to 277 s each on 16 vCPUs (Intel Xeon).", "RPBE single point on a slab in our DFT code, with a search for lower electronic states, 2 runs (64 to 67 atoms): 124 to 266 s each on 16 vCPUs (AMD EPYC).", "searches for saddles and their ends with a learned potential, and not DFT (67 atoms): 11 s on one shared H100.", "rev-vdW-DF2 force constants of an adsorbate by finite differences in our DFT code (67 atoms): 933 s on 16 vCPUs (Intel Xeon)."]}